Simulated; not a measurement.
{"formula": "Au3GaSn", "space_group": "P2_1/m", "property": "plasma frequency and Fermi velocity", "method": {"name": "r²SCAN", "program": "The DFT code and BoltzTraP2 26.3.1", "known_error": "In our tests on 28 metals, its plasma frequencies missed the measured ones by 13% in the median and were mostly too high, most of all in the magnets Fe and FeSn, at 1.7 and 2.6 times the measured."}, "notes": ["BoltzTraP2 interpolated the bands from 5704 irreducible k-points. The sums over the Fermi surface are at 300 K, without spin–orbit coupling. The plasma frequency is Drude's, unscreened. All electrons are taken to have one mean free path λ, which isn't calculated. Correlations that make electrons heavier are left out."], "structure": {"cell": {"a": 5.566, "b": 4.145, "c": 8.809, "beta": 94.43}, "sites": [["Au", "2e", 0.0339, 0.25, 0.2191], ["Au", "2e", 0.1858, 0.25, 0.5476], ["Au", "2e", 0.7061, 0.25, 0.9641], ["Ga", "2e", 0.2558, 0.25, 0.8506], ["Sn", "2e", 0.6666, 0.25, 0.6454]], "relaxed_in": "r²SCAN", "starting_structure": "a calculated one from the Alexandria database"}, "values": {"plasma_frequency_eV": 5.9, "rms_fermi_velocity_1e5_m_per_s": 9.08, "resistivity_times_mean_free_path_1e-16_ohm_m2": 13.6, "lowest_plasma_frequency_eV": 4.92, "highest_plasma_frequency_eV": 6.55, "resistivity_times_mean_free_path_along_best_axis_1e-16_ohm_m2": 11.5, "resistivity_times_mean_free_path_along_worst_axis_1e-16_ohm_m2": 17.7}, "ground_state": {"method": "r²SCAN", "program": "dft", "energy_above_hull_meV_per_atom": 44, "magnetic_order": "none"}, "notes_on_the_results": {"notes": ["The plasma frequency is 6.55 eV along b, 6.11 at 21° from a and 4.92 at 8° from [101], with a root mean square of 5.90. On their own k-mesh, these sums have 0.33 states per eV and atom at the Fermi level.", "The resistivity times λ is 11.5 × 10⁻¹⁶ Ω m² along b, 12.8 at 24° from a and 17.7 at 5° from [101], with a harmonic mean of 13.6."]}, "run_times": {"this_property": ["r²SCAN single point with band energies, 15 runs (10 atoms, 210 k-points): from 8 s (bands at 110 k-points) to 67 s (bands at 320 k-points) on 16 vCPUs, summing to 9.5 min.", "BoltzTraP2, band interpolation and Boltzmann transport, 4 runs (10 atoms, 8 bands): from 12 s (762 irreducible k-points) to 28 s (2,068 irreducible k-points) on 4 vCPUs (Intel Xeon), summing to 66 s.", "BoltzTraP2, band interpolation and Boltzmann transport (10 atoms, 8 bands, 5,704 irreducible k-points): 81 s on 32 vCPUs (Intel Xeon).", "Together these used 3.3 vCPU-hours."]}}